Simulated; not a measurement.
{"formula": "LiBeN", "space_group": "P2_1/c", "property": "doping limits", "method": {"name": "r²SCAN supercells of the charged native defects, at one k-point, corrected for their size, and set against HSE06's band edges", "program": "VASP 6.6.1, with our DFT code for the band edges and the permittivity, and pydefect 0.10.1 for the correction", "known_error": "Where two crystals' limits differed by 0.75 eV or more, the one with the lower value had reached the higher measured carrier density in 26 of 26 p-type pairs, mostly against three oxides, and 36 of 47 n-type ones, and in wide gaps the limits can be too hopeful by 0.7 eV or more."}, "notes": ["The limits are from vacancies of Li, Be and N; interstitial Li, Be and N; the antisites N on Li, N on Be, Li on N, Be on N, Be on Li and Li on Be. Net charges are in brackets, with any spin. With its electrons paired, each is taken at its usual charges, or, if it has none, at growing charges of both signs, up to one that is too great for it, and beyond 4 only as far as its ions' full charges lead. Unpaired electrons are tried where one of those states has a level for them. A listed state needn't be the defect's stable one anywhere in the gap, and at a high charge may include carriers that the host traps beside it. The supercell has 96 atoms, and its images lie 9.8 Å apart. There, at one mean-value k-point, away from Γ, VASP relaxed 98 defect structures with PBEsol, and then, with r²SCAN, each defect's best at each charge that it held. A relaxation stops, often at its first step in the second functional, once it is predicted to gain under 4 meV more in the first or 8 meV in the second, and that gain is counted. One that runs out of steps may have up to 50 meV left. The size correction (after Kumagai and Oba) uses a static permittivity of 7.2 to 10.4 by axis.", "A limit is the Fermi level at which the first of these native defects costs nothing, and says nothing of whether a dopant dissolves or is shallow.", "The remaining notes are on the crystal's structure and ground state.", "The gap in r²SCAN is typically 20 to 30% too narrow, by our tests."], "caution": "The crystal's structure or ground state is in some doubt; see the notes after the results.", "values": {"host_band_gap_eV": 3.9, "p_type_limit_above_valence_band_eV": 0.69, "n_type_limit_below_conduction_band_eV": -0.11, "growth_for_these_limits": "the best for each doping"}, "structure": {"cell": {"a": 4.518, "b": 4.722, "c": 5.777, "beta": 125.09}, "sites": [["Li", "4e", 0.1763, 0.042, 0.4119], ["Be", "4e", 0.4189, 0.6073, 0.6071], ["N", "4e", 0.3482, 0.6958, 0.3001]], "relaxed_in": "r²SCAN", "starting_structure": "a measured one from the Crystallography Open Database"}, "ground_state": {"method": "r²SCAN", "program": "our DFT code", "energy_above_hull_meV_per_atom": 0, "magnetic_order": "none"}, "notes_on_the_results": {"notes": ["Aligned by the mean electrostatic potential, HSE06's valence-band top lies 0.66 eV below r²SCAN's, and its conduction-band bottom 0.01 eV below r²SCAN's, whose gap is 3.25 eV with the supercell's settings. The chemical potentials are bounded by the crystal's competing phases, calculated in our DFT code with r²SCAN at 0 K, and by N₂ at 1000 K and 1 bar, with free energies from CODATA and the NIST-JANAF tables. Any lower form of its own formula is ignored.", "p-type limit: 0.69 eV, counted from the valence-band top into the gap. With the Fermi level there, Be on Li (+) and interstitial Li (+) cost nothing. This is in the growth that favours p-type doping most, with chemical potentials, counted from the elements at 0 K, of −0.40 eV for Li, −1.57 eV for Be and −1.03 eV for N, in equilibrium with N₂ gas at 1000 K and 1 bar.", "In that growth, with the Fermi level at the valence-band top, the formation energies, in the order in which the donors would pin it, are −0.69 eV for Be on Li (+), −0.69 eV for interstitial Li (+), −1.04 eV for interstitial Be (2+), −0.24 eV for the N vacancy (3+), −0.02 eV for the N vacancy (2+, spin 1/2), −0.02 eV for Li on N (4+), 0.01 eV for Li on N (3+, spin 1/2), 0.92 eV for Be on N (4+, spin 1/2), 0.88 eV for Be on N (3+), 1.56 eV for Be on N (5+), 0.90 eV for Li on N (2+), 2.38 eV for N on Be (3+), 0.91 eV for the N vacancy (+), 3.41 eV for interstitial N (3+), 2.42 eV for interstitial N (2+, spin 1/2), 4.94 eV for N on Li (4+), 3.05 eV for N on Be (2+, spin 1/2), 3.24 eV for Be on N (2+, spin 1/2), 5.12 eV for N on Li (3+, spin 1/2), 4.36 eV for N on Li (2+), 2.59 eV for interstitial N (+, spin 1), 3.13 eV for Li on N (+, spin 1/2), 4.00 eV for N on Be (+), 5.17 eV for N on Li (+, spin 1/2) and 5.79 eV for Be on N (+). Where a defect costs more at a greater charge, by these energies it never takes that charge with the Fermi level in the gap. For a lower form of Be on N (5+) there is only a rough estimate from PBEsol, by which it would pin the Fermi level later. Be on Li (+) has 4 N at 1.79 to 1.92 Å, 3 Be at 2.14 to 2.57 Å and 2 Li at 2.35 to 2.49 Å, where Li had 4 N at 2.07 to 2.21 Å, 3 Be at 2.29 to 2.52 Å and 2 Li at 2.37 to 2.52 Å.", "n-type limit: −0.11 eV, counted from the conduction-band bottom into the gap, and so inside the band. Only with the Fermi level there would the Li vacancy (−) cost nothing. In a gap this wide, the error in that edge leaves it open whether n-type doping is hindered. This is in the growth that favours n-type doping most, with chemical potentials, counted from the elements at 0 K, of 0.00 eV for Li, −0.10 eV for Be and −2.89 eV for N, in equilibrium with elemental Li and solid Be₃N₂ from the Materials Project.", "In that growth, with the Fermi level at the conduction-band bottom, the formation energies, in the order in which the acceptors would pin it, are 0.11 eV for the Li vacancy (−), 0.32 eV for Li on Be (−), 1.20 eV for the Be vacancy (2−), 4.05 eV for N on Li (4−), 3.10 eV for interstitial N (3−), 4.13 eV for N on Li (3−, spin 1/2), 2.90 eV for the N vacancy (2−, spin 1/2), 5.26 eV for Be on N (3−), 3.55 eV for interstitial N (2−, spin 1/2), 5.43 eV for N on Be (3−), 7.42 eV for Li on N (4−), 6.02 eV for Li on N (3−, spin 1/2), 4.13 eV for Be on N (2−, spin 1/2), 4.18 eV for N on Li (2−), 2.23 eV for the N vacancy (−), 5.14 eV for Li on N (2−), 3.11 eV for the Be vacancy (−, spin 1/2), 6.28 eV for N on Be (2−, spin 1/2), 3.65 eV for interstitial N (−), 4.20 eV for Be on N (−), 4.30 eV for Li on N (−, spin 1/2), 5.52 eV for N on Li (−, spin 1/2) and 7.93 eV for N on Be (−). Where a defect costs more at a greater charge, by these energies it never takes that charge with the Fermi level in the gap. Around the Li vacancy (−), its 4 nearest N (at first 2.07 to 2.21 Å away) move about 0.1 Å outwards, its 3 nearest Be (at first 2.29 to 2.52 Å away) move about 0.05 Å inwards, and its 2 nearest Li (at first 2.37 to 2.52 Å away) move by 0.1 to 0.4 Å inwards.", "HSE06 often falls short in a gap this wide. DD-RSH-CAM, a hybrid whose exact exchange follows the crystal's screening in r²SCAN, puts the band edges 5.0 eV apart, by our DFT code and without spin–orbit coupling. With its edges in place of HSE06's, the same defects would give a p-type limit of 1.36 eV and an n-type limit of 0.29 eV. In our tests on four oxides and nitrides, published n-type limits lay within about 0.2 eV of DD-RSH-CAM's, and three p-type ones between the two hybrids'.", "The N vacancy (3−), N on Be (5−) and N on Be (4−) are left out, since each doesn't hold that charge here, and gives electrons to the conduction band or to distant atoms. A hole or an electron in a wide orbital that is made of a band's own states is taken to move with that band's edge from r²SCAN to HSE06. The formation energies above include that change, which is 0.66 eV for N on Li (3+, spin 1/2) and −0.03 eV for Li on N (4−).", "The remaining notes are on the crystal's structure and ground state.", "Only estimates put some other structures of this formula higher, so one may still be lower. They rest partly on a stored DFT result in our DFT code's r²SCAN+rVV10, shifted by a fit to the scale of our DFT code's r²SCAN, and partly on structures that a learned potential relaxed, and DFT didn't."]}, "run_times": {"this_property": ["Our DFT code, r²SCAN single point (12 atoms, 90 k-points): 7 s on 4 vCPUs (AMD EPYC).", "Our DFT code, HSE06 single point with band energies (12 atoms, 48 k-points, bands at 1 k-point): 16 s on 16 vCPUs (AMD EPYC).", "Our DFT code, r²SCAN single point with band energies (12 atoms, 180 k-points, bands at 4 k-points): 7 s on 4 vCPUs (AMD EPYC).", "Our DFT code, r²SCAN DFPT Γ-point phonons, permittivity and Born charges with their ground state (12 atoms, 90 k-points, further k-points of its own for the field's response): 19 s on 16 vCPUs (AMD EPYC).", "pydefect, finite-size charge corrections, 147 runs: 2 to 4 s each on 4 vCPUs (AMD EPYC), summing to 5.8 min.", "Our DFT code, r²SCAN DFPT permittivity and Born charges with their ground state (12 atoms, 90 k-points, further k-points of its own for the field's response): 8 s on 4 vCPUs (AMD EPYC).", "Our DFT code, RPA@r²SCAN dielectric matrix at one q-point with its ground state (12 atoms, 6 k-points, 905 empty bands, 150 eV screening cutoff): 9 s on 16 vCPUs (AMD EPYC).", "Our DFT code, DD-RSH-CAM single point (12 atoms, 48 k-points): 15 s on 16 vCPUs (AMD EPYC).", "Our DFT code, DD-RSH-CAM's screened stand-in single point with band energies (12 atoms, 48 k-points, bands at 1 k-point): 19 s on 16 vCPUs (AMD EPYC).", "Its runs, timed or not, include those on the perfect crystal, and any on an element, but not those behind its hull of competing phases."]}}